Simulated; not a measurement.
{"formula": "Sr2CaAuN", "space_group": "P4/mmm", "property": "electric field gradients and quadrupole couplings", "method": {"name": "r²SCAN+rVV10", "program": "dft", "known_error": "These runs use's own PAW data, which differ from the ground state's."}, "notes": ["The gradients are for atoms at rest. Vzz is the tensor's principal value of largest size. A coupling is the size of eQVzz/h, for the isotope's tabulated quadrupole moment Q (Stone, IAEA, INDC(NDS)-0833, 2021).", "Spin–orbit coupling is left out, which can move the gradients at and beside Au. In our tests it moved some heavy elements' by next to nothing, and Bi's in Bi₂Se₃ by over half."], "caution": "Some of these results are doubtful; see the notes after them.", "values": {"sites": {"Sr": {"Vzz_1e21_V_per_m2": -21.0, "asymmetry": 0.07, "isotope": "87Sr", "quadrupole_coupling_size_MHz": 155, "highest_NQR_line_MHz": 25.7}, "Ca": {"Vzz_1e21_V_per_m2": -12.6, "asymmetry": 0.0, "isotope": "43Ca", "quadrupole_coupling_size_MHz": 12.5, "highest_NQR_line_MHz": 2.67}, "Au": {"Vzz_1e21_V_per_m2": 7.59, "asymmetry": 0.0, "Vzz_axis": "along c", "isotope": "197Au", "quadrupole_coupling_size_MHz": 100, "highest_NQR_line_MHz": 50.2}, "N": {"Vzz_1e21_V_per_m2": -0.23, "asymmetry": 0.0, "isotope": "14N", "quadrupole_coupling_size_MHz": 0.112, "highest_NQR_line_MHz": 0.084}}}, "structure": {"cell": {"a": 5.162, "c": 4.755}, "sites": [["Sr", "2e", 0, 0.5, 0.5], ["Ca", "1a", 0, 0, 0], ["Au", "1c", 0.5, 0.5, 0], ["N", "1b", 0, 0, 0.5]], "relaxed_in": "r²SCAN+rVV10", "starting_structure": "a calculated one from the Alexandria database"}, "ground_state": {"method": "r²SCAN+rVV10", "program": "dft", "energy_above_hull_meV_per_atom": 96, "magnetic_order": "none"}, "notes_on_the_results": {"notes": ["By Löwdin's projections in the DFT code, Au's d orbitals hold 9.72 electrons, and dxy + dx²−y² − (dxz + dyz)/2 − dz² is 0.00, with z along the axis of Vzz. These counts move charge from anions to cations, so they compare only between sites with like neighbours, and to about 0.03 electron. A positive imbalance makes Vzz more positive, but uneven p orbitals, which aren't counted, often outweigh it.", "The gradient at Au is less sure than the known error says. Those of linear gold(I) were 11 to 38% too small, and those of square-planar gold(III) up to 1.9 mm/s off, most of all where the measured one is near zero.", "At Sr, Ca and N, a coarser mesh of k-points may change the gradient by up to a quarter, or by 0.04 × 10²¹ V/m² where it is small."]}, "run_times": {"this_property": ["r²SCAN+rVV10 single point with electric field gradients (5 atoms, 2,904 k-points): 31 s on 4 vCPUs (Intel Xeon).", "r²SCAN+rVV10 single point with electric field gradients on a coarser k-mesh as a check (5 atoms, 1,458 k-points): 13 s on 4 vCPUs (Intel Xeon).", "r²SCAN+rVV10 single point (5 atoms, 686 k-points): 12 s on 4 vCPUs (AMD EPYC).", "Together these used 3.7 vCPU-minutes."]}}